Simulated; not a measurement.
{"formula": "Rb4PbBr6", "space_group": "R-3c", "property": "refractive index and optical absorption", "method": {"name": "r²SCAN with spin–orbit coupling, by independent particles, with the shift that would give HSE06's gap without the coupling, and without excitons, local fields or phonons", "program": "dft", "known_error": "In our tests it missed 15 measured gaps of compounds of Tl, Pb or Bi by 0.4 eV on average, mostly too low, and eight refractive indices were 4% too high."}, "notes": ["Each transition is smeared by 0.1 eV, which limits how well an onset is placed.", "In our tests on five halides of Tl or Pb, HSE06's gap with the coupling was 0.4 to 1.0 eV narrower than the measured one.", "The remaining notes are on the crystal's structure and ground state.", "Without spin–orbit coupling, the gap in r²SCAN+rVV10 of a halide of Tl or Pb is typically about 10% too narrow.", "With spin–orbit coupling a gap in r²SCAN+rVV10 is usually too narrow, so it needn't be nearer the real one than the gap without."], "structure": {"cell": {"a": 13.19, "c": 16.374}, "sites": [["Rb", "6a", 0, 0, 0.25], ["Rb", "18e", 0.3823, 0, 0.25], ["Pb", "6b", 0, 0, 0], ["Br", "36f", 0.0338, 0.2004, 0.3931]], "relaxed_in": "r²SCAN+rVV10", "starting_structure": "a measured one from the Crystallography Open Database"}, "values": {"refractive_index_at_long_wavelengths": 1.81, "electronic_permittivity": 3.27, "refractive_index_at_589_nm": 1.87, "birefringence_at_long_wavelengths": 0.006, "birefringence_at_589_nm": 0.006, "abbe_number": 18, "onset_of_direct_absorption_at_1_per_μm_eV": 3.91, "onset_above_band_gap_eV": 0.01, "onset_of_direct_absorption_at_10_per_μm_eV": 3.94, "direct_absorption_at_589_nm_per_μm": 0, "efficiency_of_an_ideal_solar_cell_0.5_μm_thick_by_direct_absorption_percent": 0.1}, "ground_state": {"method": "r²SCAN+rVV10", "program": "dft", "energy_above_hull_meV_per_atom": 0, "magnetic_order": "none"}, "notes_on_the_results": {"notes": ["Every transition is moved up by 0.46 eV, which without the coupling would make the least direct gap 4.85 eV, as in HSE06. The coupling narrows r²SCAN's least direct gap by 0.94 eV, to 3.45 eV, which the shift makes 3.91 eV. It narrows r²SCAN's band gap by 0.87 eV, and the same change turns the 4.77 eV in HSE06 into 3.89 eV.", "Up to 11 eV, the mean ε₂, smoothed, has peaks of 2.7 at 4.1 eV, 3.6 at 5.3 eV, 3.3 at 6.3 eV and 3.4 at 9.1 eV.", "Without the coupling, by the same functional and shift, absorption would reach 1 per μm at 4.85 eV, which is 0.08 eV above its band gap of 4.77 eV; the index at 589 nm would be 1.84; the Abbe number would be 22.5; a film's efficiency would be 0.0%."]}, "run_times": {"this_property": ["r²SCAN single point, 2 runs (22 atoms): 13 s (3×3×3 k-mesh) and 21 s (54 k-points) on 4 vCPUs (AMD EPYC).", "r²SCAN single point with band energies, 2 runs (22 atoms, 3×3×3 k-mesh): 10 s (bands at 24 k-points) and 11 s (bands at 14 k-points) on 16 vCPUs (AMD EPYC).", "HSE06 single point with band energies (22 atoms, 2×2×2 k-mesh, bands at 2 k-points): 23 s on 32 vCPUs (AMD EPYC).", "r²SCAN+SOC single point with band energies (22 atoms, 3×3×3 k-mesh, with a search for the band edges over many further k-points): 21 s on 16 vCPUs (AMD EPYC).", "r²SCAN+SOC single point with independent-particle optics (22 atoms, 3×3×3 k-mesh, 9×9×9 k-mesh for the optics, 276 empty bands): 50 min on 32 vCPUs (AMD EPYC).", "r²SCAN single point with independent-particle optics (22 atoms, 3×3×3 k-mesh, 9×9×9 k-mesh for the optics, 138 empty bands): 3.5 min on 16 vCPUs (AMD EPYC).", "r²SCAN single point with independent-particle optics (22 atoms, 3×3×3 k-mesh, 138 empty bands): 9.9 min on 4 vCPUs (AMD EPYC).", "Together these used 29 vCPU-hours."]}}